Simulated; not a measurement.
{"formula": "Be2TeSe", "space_group": "I-42d", "property": "point defect", "of": {"defect": "F on Se's site"}, "method": {"name": "r²SCAN supercell at one k-point, searched from several starting structures in PBEsol, corrected for its size, and set against HSE06's band edges", "program": "VASP 6.6.1, with our DFT code for the band edges and the permittivity, and pydefect 0.10.1 for the correction"}, "notes": ["Charges from +1 to −1 were calculated, in a supercell of 48 atoms whose images lie 10.1 Å apart. There, at one mean-value k-point, away from Γ, VASP relaxed ten defect structures with PBEsol, and then, with r²SCAN, the best at each charge that the defect held. A relaxation stops, often at its first step in the second functional, once it is predicted to gain under 4 meV more in the first or 8 meV in the second, and that gain is counted. One that runs out of steps may have up to 50 meV left. The size correction (after Kumagai and Oba) uses a static permittivity of 8.0.", "F₂ is taken as no richer than at 1000 K and 1 bar, and all else is at 0 K.", "The remaining notes are on the crystal's structure and ground state.", "The gap in r²SCAN is typically 20 to 30% too narrow, by our tests.", "With spin–orbit coupling a gap in r²SCAN is usually too narrow, so it needn't be nearer the real one than the gap without."], "caution": "Some of these results are doubtful; see the notes after them.", "values": {"host_band_gap_eV": 2.95, "stable_charges": [1, 0, -1], "transition_levels": [{"charges": "+1/0", "above_valence_band_eV": 2.14, "below_conduction_band_eV": 0.81}, {"charges": "0/-1", "above_valence_band_eV": 2.17, "below_conduction_band_eV": 0.78}], "formation_energy_with_fermi_level_at_valence_band_top_eV": {"+1": 0.73, "0": 2.88, "-1": 5.05}, "formation_energy_with_fermi_level_in_mid_gap_eV": 2.21, "growth_for_these_energies": {"favours_the_defect": "most", "chemical_potentials_from_elements_at_0_K_eV": {"F": -5.25, "Se": -1.88}, "in_equilibrium_with": ["the phases into which the crystal would decompose, in its place", "elemental Be", "solid BeSe from the Materials Project", "solid BeF₂ from the Materials Project"]}, "unpaired_electrons": {"+1": 0, "0": 1, "-1": 0}, "capture_of_a_carrier": {"charge_before": 0, "captures": "hole", "zero_phonon_line_eV": 2.14, "relaxation_energy_eV": 0.77, "mean_phonon_energy_meV": 40, "huang_rhys_factor": 19.2, "classical_barrier_to_nonradiative_capture_eV": 0.61, "emission_peak_if_radiative_eV": 1.37, "emission_width_at_300_K_eV": 0.51}}, "structure": {"cell": {"a": 5.412, "c": 10.811}, "sites": [["Be", "8d", 0.2779, 0.25, 0.125], ["Te", "4a", 0, 0, 0], ["Se", "4b", 0, 0, 0.5]], "relaxed_in": "r²SCAN", "starting_structure": "a calculated one from the Alexandria database"}, "ground_state": {"method": "r²SCAN", "program": "our DFT code", "energy_above_hull_meV_per_atom": 28, "magnetic_order": "none"}, "notes_on_the_results": {"notes": ["Aligned by the mean electrostatic potential, HSE06's valence-band top lies 0.31 eV below r²SCAN's, and its conduction-band bottom 0.03 eV above r²SCAN's, whose gap is 2.62 eV with the supercell's settings. These values leave out spin–orbit coupling, which narrows the ground state's gap by 0.19 eV. Unless it is said below, a deep level stays put while those edges move, so its depth changes by that edge's shift.", "At a charge of +1, it has 2 Be at 1.62 Å, where Se had 4 Be at 2.26 Å (of which 2 Be are now 3.48 to 3.55 Å away), and lies 0.9 Å off the site. At a charge of 0, with one unpaired electron and 64% of the atoms' spin on two Be, it has 2 Be at 1.60 Å, where Se had 4 Be at 2.26 Å (of which 2 Be are now 3.21 to 3.24 Å away), and lies 1.1 Å off the site. At a charge of −1, it has 2 Be at 1.58 Å, where Se had 4 Be at 2.26 Å (of which 2 Be are now 3.07 Å away), and lies 1.3 Å off the site.", "These energies put the crystal 28 meV per atom above its competing phases of other formulas, which is within the functional's error, so it is taken as level with them, which narrows the chemical potentials' range or fixes them.", "At a charge of 0 the defect can capture a hole from the valence-band top, which frees 2.14 eV. The atoms then move, by 3.1 amu^½ Å in mass-weighted distance, and give 0.77 eV to phonons, so the emission peaks at 1.37 eV. Of that relaxation, 0.08 eV is the correction for the cell's size, mostly for the ions' polarisation beyond it. The motion and its forces are only those within the cell. By the forces that set off that motion, the phonons' mean energy is 40 meV, and so the Huang–Rhys factor is 19. That makes the band 0.41 eV wide at half its height in the cold, and 0.51 eV at 300 K. The two states' parabolas cross 0.61 eV up, which is the classical barrier to capture without light. Any error in HSE06's gap passes into these energies. Stiff modes rule the phonons' mean energy, so the Huang–Rhys factor is a lower bound. In our tests in GaN, this method's emission peaks were 0.15 to 0.9 eV too low.", "The charge 0 is stable by only 0.02 eV, which is within this method's error, so it may not be stable at all. Only the nearest neighbours are listed, so longer bonds may be left out. HSE06 often makes so wide a gap too narrow, by a few tenths of an eV or, in the widest, by over 2 eV, so levels may lie further from one edge or both than is given, and one just inside the true gap may be missed. The edges' error also passes into the formation energies of charged states, and of those with a shallow or localised carrier."], "on_the_method": {"known_error": "Twenty donors' levels were 0.15 eV from measured ones on average, but the seven deeper than 0.1 eV were 0.4 off and the worst 1.4; formation energies were 0.5 eV off for Schottky and Frenkel pairs, nearly all in halides, and a like calculation of neutral oxygen vacancies was 0.8 eV off."}}, "run_times": {"this_property": ["Our DFT code, r²SCAN single point (8 atoms, 75 k-points): 6 s on 4 vCPUs (Intel Xeon Platinum 8375C).", "Our DFT code, HSE06 single point with band energies (8 atoms, 75 k-points, bands at 1 k-point): 41 s on 16 vCPUs (AMD EPYC).", "Our DFT code, r²SCAN single point with band energies (8 atoms, 147 k-points, bands at 4 k-points): 9 s on 4 vCPUs (AMD EPYC).", "Our DFT code, r²SCAN DFPT Γ-point phonons, permittivity and Born charges with their ground state (8 atoms, 5×5×5 k-mesh, further k-points of its own for the field's response): 16 s on 16 vCPUs (AMD EPYC).", "pydefect, finite-size charge corrections, 11 runs: 2 to 3 s each on 4 vCPUs (AMD EPYC), summing to 24 s.", "Its runs, timed or not, include those on the perfect crystal, and any on an element, but not those behind its hull of competing phases."]}}